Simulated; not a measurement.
{"formula": "C2H6AlCl3Se", "space_group": "Pbcm", "property": "spin–orbit splittings at the band edges", "method": {"name": "r²SCAN with spin–orbit coupling", "program": "dft", "known_error": "In our tests on 11 semiconductors with no atom heavier than tellurium, r²SCAN's split-off energies were typically 5% under the measured ones (in Carrier and Wei, arXiv:cond-mat/0403409), while its gaps are usually too narrow, and its spin splittings have had only one test against measurement (Sakano et al., arXiv:1205.3005)."}, "notes": ["The bands, and so the gap, were made self-consistent with spin–orbit coupling, with no atom moved.", "The crystal has an inversion, which with time reversal keeps every level twofold, so no band's spins are split.", "Coordinates of k are in the reciprocal axes of the conventional cell.", "The remaining notes are on the crystal's structure and ground state.", "In a crystal of molecules, the gap in r²SCAN+rVV10 was typically 35 to 45% narrower than by G₀W₀ in our tests."], "structure": {"cell": {"a": 6.143, "b": 12.519, "c": 10.283}, "sites": [["Al", "4d", 0.0504, 0.0583, 0.25], ["C", "8e", 0.3452, 0.6435, 0.6094], ["H", "8e", 0.2556, 0.6388, 0.5185], ["H", "8e", 0.4276, 0.7199, 0.6199], ["H", "8e", 0.458, 0.5771, 0.6187], ["Se", "4d", 0.1323, 0.8632, 0.25], ["Cl", "4d", 0.2957, 0.5719, 0.25], ["Cl", "8e", 0.1846, 0.1208, 0.0753]], "relaxed_in": "r²SCAN+rVV10", "starting_structure": "a measured one from the Crystallography Open Database"}, "values": {"r²SCAN_gap_without_the_coupling_eV": 5.19, "r²SCAN_gap_with_the_coupling_eV": 5.19, "valence_top_at": "zone-boundary point k = (0.5, 0, 0)", "conduction_bottom_at": "near k = (0, 0, 0.42)", "valence_spin_splitting_meV": 0, "valence_spin_splitting_coefficient_α_eV_Å": 0, "conduction_spin_splitting_meV": 0, "conduction_spin_splitting_coefficient_α_eV_Å": 0}, "ground_state": {"method": "r²SCAN+rVV10", "program": "dft", "energy_above_hull_meV_per_atom": 36, "magnetic_order": "none"}, "notes_on_the_results": {"notes": ["Without the coupling, neither edge is a threefold level that lies clear of the other bands, so no split-off energy is given."]}, "run_times": {"this_property": ["r²SCAN single point (52 atoms, 12 k-points): 28 s on 4 vCPUs (Intel Xeon).", "r²SCAN single point (52 atoms, 48 k-points): 31 s on 16 vCPUs (Intel Xeon).", "r²SCAN single point with band energies, 3 runs (52 atoms, 12 k-points): from 8 s (bands at 12 k-points) to 19 s (bands at 41 k-points) on 16 vCPUs (AMD EPYC), summing to 36 s.", "r²SCAN+SOC single point with band energies (52 atoms, 12 k-points, with a search for the band edges over many further k-points): 23 s on 16 vCPUs (AMD EPYC).", "Together these used 26 vCPU-minutes."]}}